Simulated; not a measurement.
{"formula": "LaPdCuAl2", "space_group": "P4/nmm", "property": "Bader charges", "method": {"name": "r²SCAN, with Bader's analysis of the density", "program": "our DFT code", "known_error": "In our tests on over 100 crystals, our DFT code's and VASP's mean charges of an element differed by 0.01 e in the median, and by about 0.3 e at most, in perchlorates, where our DFT code's match a calculation with all the electrons."}, "notes": ["Sites are numbered by element in the order of the structure's list, and are given only where an element's atoms differ by 0.05 e or more.", "A Bader charge is not an oxidation state: in a salt it's usually smaller, and in an alloy it also counts how the atoms share the space.", "Our own script averages the atoms' charges, and gives any maximum of the density on a bond between two like atoms of a non-metal or metalloid to those atoms.", "Electrons between the atoms, as in an electride, count as an atom's unless the density has a maximum there."], "structure": {"origin_choice": 2, "cell": {"a": 4.294, "c": 10.373}, "sites": [["La", "2c", 0.25, 0.25, 0.2554], ["Pd", "2a", 0.75, 0.25, 0], ["Cu", "2c", 0.25, 0.25, 0.6296], ["Al", "2b", 0.75, 0.25, 0.5], ["Al", "2c", 0.25, 0.25, 0.8732]], "relaxed_in": "r²SCAN", "starting_structure": "a calculated one from the Open Quantum Materials Database"}, "values": {"mean_charges_e": {"La": 1.5, "Pd": -1.67, "Cu": -1.97, "Al": 1.07}, "charges_of_unlike_sites_e": {"Al1": 0.87, "Al2": 1.28}, "mean_basin_volumes_Å3": {"La": 22.2, "Pd": 25.0, "Cu": 24.6, "Al": 11.9}}, "ground_state": {"method": "r²SCAN", "program": "our DFT code", "energy_above_hull_meV_per_atom": 38, "magnetic_order": "none"}, "run_times": {"this_property": ["Our DFT code, r²SCAN single point with Bader charges (10 atoms, 486 k-points): 28 s on 4 vCPUs (AMD EPYC)."]}}